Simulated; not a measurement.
{"formula": "LiCdBO3", "space_group": "P-6", "property": "lattice thermal conductivity", "of": {"temperature_K": 300}, "method": {"name": "the phonons' Boltzmann equation with three-phonon, four-phonon and isotope scattering, and wave-like tunnelling between branches, on forces from r²SCAN", "program": "The DFT code, phono3py 4.13 and FourPhonon 1.3, with our own scripts for the force constants", "known_error": "In our test of r²SCAN near 300 K on 44 crystals that are bonded in three dimensions, it lay typically 13% above single crystals' measured values and 50% above polycrystals', and one in ten was off by a factor of 2."}, "notes": ["The conductivity is a mean over directions, for the perfect lattice as it is at 0 K, whether or not that survives to this temperature.", "The force constants were fitted to the forces in 78 randomly displaced supercells, with Born charges found by perturbation theory with r²SCAN.", "The strongest bonds set the cubic forces' share, which says little of a loosely held atom.", "The carriers' medians are weighted by the heat that each mode carries, and that of the free path needn't be the product of the other two. These medians follow whichever modes still carry the heat, so more scattering can raise them.", "The carriers' speed along a direction is only its part that way, and the figures that name no direction are of the mean.", "Branches are counted from the lowest at each wavevector.", "The phonons' mesh has 375 wavevectors, and a listed mode's share of the heat is that of all its equivalent wavevectors together. The modes nearest Γ also stand for the longer waves that the mesh misses, so their shares, and those of the lowest frequencies, depend on the mesh. The four-phonon rates are sampled at random, so the lifetime and share of a mode that is scattered mostly that way can be far off.", "Tunnelling between branches is in the conductivity, and is left out of the shares of the heat and of the medians.", "An element's sites are numbered in the order in which the structure lists them.", "Wavevectors q are in the reciprocal axes of the conventional cell.", "The remaining notes are on the crystal's structure and ground state.", "The gap in r²SCAN is typically 20 to 30% too narrow, by our tests."], "structure": {"cell": {"a": 8.312, "c": 3.255}, "sites": [["Li", "3j", 0.3832, 0.0413, 0], ["Cd", "3k", 0.0302, 0.7027, 0.5], ["B", "1a", 0, 0, 0], ["B", "1c", "1/3", "2/3", 0], ["B", "1f", "2/3", "1/3", 0.5], ["O", "3j", 0.1915, 0.1055, 0], ["O", "3j", 0.2276, 0.4755, 0], ["O", "3k", 0.5402, 0.1446, 0.5]], "relaxed_in": "r²SCAN", "starting_structure": "a measured one from the Crystallography Open Database"}, "values": {"conductivity_W_per_m_K": 7.1, "conductivity_by_axis_W_per_m_K": {"a": 4.3, "b": 4.3, "c": 13}, "isotopically_pure_conductivity_W_per_m_K": 7.3, "conductivity_in_100_nm_grains_W_per_m_K": 4.7, "conductivity_by_axis_within_one_100_nm_grain_W_per_m_K": {"a": 2.6, "b": 2.6, "c": 9.0}, "frequency_below_which_heat_is_carried_in_100_nm_grains_cm-1": {"50%": 66, "90%": 241}, "percent_of_heat_by_the_lowest_three_branches_in_100_nm_grains": 49, "lattice_thermal_diffusivity_mm2_per_s": 2.8, "isochoric_heat_capacity_MJ_per_m3_K": 2.56, "heat_carriers": {"median_free_path_nm": 40, "median_speed_km_per_s": 2.9, "median_lifetime_ps": 14, "percent_of_heat_capacity_that_carries_half_the_heat": 1.1}, "heat_carriers_along_the_best_direction": {"median_speed_km_per_s": 2.9, "median_lifetime_ps": 7.6, "percent_of_heat_capacity_that_carries_half_the_heat": 1.4}, "heat_carriers_along_the_worst_direction": {"median_speed_km_per_s": 2.2, "median_lifetime_ps": 24, "percent_of_heat_capacity_that_carries_half_the_heat": 0.22}, "frequency_below_which_heat_is_carried_cm-1": {"50%": 58, "90%": 197}, "percent_of_heat_by_frequency_cm-1": {"0 to 50": 39, "50 to 100": 39, "100 to 150": 7, "150 to 200": 4, "200 to 250": 4, "250 to 300": 3, "over 300": 2}, "percent_of_heat_by_branch": {"1": 20, "2": 28, "3": 10, "4": 8, "5": 11, "6": 2, "7 to 54": 22}, "modes_that_carry_the_most_heat": [{"branch": 5, "at": "q = (1/5, 0, 0)", "equivalent_wavevectors": 6, "frequency_cm-1": 58, "speed_km_per_s": 5.6, "lifetime_ps": 26, "percent_of_heat": 8.0}, {"branch": 2, "at": "q = (1/5, 0, 1/15)", "equivalent_wavevectors": 12, "frequency_cm-1": 34, "speed_km_per_s": 3.4, "lifetime_ps": 43, "percent_of_heat": 8.0}, {"branch": 2, "at": "q = (1/5, 0, 0)", "equivalent_wavevectors": 6, "frequency_cm-1": 30, "speed_km_per_s": 3.3, "lifetime_ps": 44, "percent_of_heat": 4.9}, {"branch": 3, "at": "q = (0, 0, 1/15)", "equivalent_wavevectors": 2, "frequency_cm-1": 37, "speed_km_per_s": 5.2, "lifetime_ps": 60, "percent_of_heat": 4.0}, {"branch": 1, "at": "q = (1/5, 0, 1/15)", "equivalent_wavevectors": 12, "frequency_cm-1": 32, "speed_km_per_s": 2.9, "lifetime_ps": 24, "percent_of_heat": 3.4}, {"branch": 2, "at": "q = (1/5, 0, 2/15)", "equivalent_wavevectors": 12, "frequency_cm-1": 49, "speed_km_per_s": 3.1, "lifetime_ps": 28, "percent_of_heat": 3.3}, {"branch": 1, "at": "q = (1/5, 1/5, 1/15)", "equivalent_wavevectors": 12, "frequency_cm-1": 41, "speed_km_per_s": 3.7, "lifetime_ps": 15, "percent_of_heat": 2.7}, {"branch": 1, "at": "q = (2/5, 0, 1/15)", "equivalent_wavevectors": 12, "frequency_cm-1": 43, "speed_km_per_s": 3.7, "lifetime_ps": 13, "percent_of_heat": 2.2}], "heat_capacity_weighted_anharmonic_linewidth_percent_of_frequency": 2.5, "cubic_forces_at_classical_thermal_displacements_percent_of_harmonic": 16, "four_phonon_percent_of_heat_carrying_phonons_scattering": 17, "tunnelling_percent_of_conductivity": 5}, "ground_state": {"method": "r²SCAN", "program": "dft", "energy_above_hull_meV_per_atom": 0, "magnetic_order": "none"}, "notes_on_the_results": {"notes": ["The conductivity would be 23% higher without four-phonon scattering, and 3% lower in the relaxation-time approximation.", "Our own correction for the longest sound waves, which phono3py's mesh samples poorly, gives 13% of the conductivity.", "The grains' walls are taken to scatter every phonon. The conductivity in grains includes 0.38 W/(m K) of tunnelling, which was calculated again with the walls' scattering added to the modes' widths. The values by axis within one grain include tunnelling.", "Tunnelling isn't calculated again for the mean values without four-phonon scattering and with one isotope of each element, but is held at 0.38 W/(m K).", "By the fitted force constants, the lowest optical mode at Γ is 50 cm⁻¹, moving the atoms mostly along c, with 79% of its kinetic energy on Cd and 21% on O (13% on O1); and the lowest mode of the waves that double the cell, at M, is 31 cm⁻¹, moving the atoms mostly along c, with 70% of its kinetic energy on Cd and 26% on O (13% on O1). Under 40 cm⁻¹ the fit can be off by tens of cm⁻¹, and can hide a weak instability. A mode can be low because its atoms are heavy, so these shares needn't show which atom is held most loosely.", "A separate calculation of its harmonic spectrum, by frozen waves, found no imaginary mode at its own wavevectors."]}, "run_times": {"this_property": ["Drawing of randomly displaced supercells: 3 s on 4 vCPUs (AMD EPYC).", "r²SCAN single point, 58 runs: from 6 s (90 atoms, 4 k-points) to 17 s (90 atoms, 12 k-points) on 16 vCPUs, summing to 9.9 min.", "r²SCAN single point, 24 runs: from 13 s (54 atoms, 8 k-points) to 19 s (54 atoms, 2×2×2 k-mesh) on 4 vCPUs (AMD EPYC), summing to 6.7 min.", "r²SCAN DFPT permittivity and Born charges with their ground state (18 atoms, 63 k-points, further k-points of its own for the field's response): 14 s on 16 vCPUs (AMD EPYC).", "phono3py and FourPhonon, phonon Boltzmann transport with three-phonon scattering and randomly sampled four-phonon processes, after a fit of force constants to given forces (18 atoms, 375 three-phonon q-points): 3.2 min on 16 vCPUs (Intel Xeon).", "Together these used 4.0 vCPU-hours."]}}